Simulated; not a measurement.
{"material": "amorphous SiO₂/largely crystalline HfO₂ with an oxide layer of 50% Sn and 50% Te", "family": "dipole layers between amorphous silica and largely crystalline hafnia", "design": {"dopant": "Sn", "codopant": "Te", "share": 50}, "added_cations_1e14_per_cm2": {"Sn": 3.63, "Te": 3.63}, "method": "Learned potentials made this structure. NEP89 quenched the two films, and PET-MAD relaxed them, and then, with every mass set to 25 u, melted the middle of the stack at 5000 K, held it at 3200 K for 4.5 ps, cooled it to 1400 K in 9 ps and then to 100 K, and relaxed it. r²SCAN at 500 eV (PAW, Γ point, dipole correction) then relaxed it for up to 12 steps, towards 0.12 eV/Å. Atoms tagged 0 stayed where the potentials put them, and those tagged 2 moved as one body. The undoped stacks' and crystalline oxides' values were calculated beforehand in the DFT code, with the same PAW files. A threshold shift is the vacuum step of a blank, which is the same stack with a layer of HfO₂, less this stack's.", "check_against_measurements": "This method missed its check: for six elements, differences between mean shifts were 0.32 V off, where 0.25 was allowed and predicting no change gives 0.44. That supports a large change's direction, and not its size. The other quantities are unchecked. No measured shift was compared for Sn. No measured shift was compared for Te.", "limits": "There is no silicon channel, gate metal or fixed charge, and the layer was put at the interface by hand. The potentials have no explicit long-range electrostatics. PET-MAD's energies favour large dipoles more than r²SCAN's do, so it probably exaggerates differences between layers. The slab's free faces can set its gap. The melt's height is fixed by an assumed volume for each oxide, which the added thickness mostly repeats.", "note": "This is one small glass. Its step scatters from glass to glass by 0.6 to 1.2 V, depending on the layer, so only the mean of many is a prediction. A state's shares are as the DFT code divides it among the atoms, and another division would give other shares.", "zero_of_the_shifts": "The blank only adds HfO₂ to HfO₂, which should shift nothing, yet its vacuum step lies 0.26 ± 0.05 V from that of the stack with no layer, for an unknown cause. So the zero of these shifts is unsure by about that much, and those from the blank were mostly more negative than the measured ones.", "threshold_shift_of_all_cells_V": {"mean": -0.39, "standard_error": 0.078, "cells": 126, "mean_from_the_stack_with_no_layer": -0.134}, "r2SCAN": {"vacuum_step_hafnia_less_silica_eV": -2.232, "slab_gap_eV": 3.205, "highest_filled_state_shares": {"Si": 0.03, "O": 0.94, "Hf": 0.01, "Sn": 0.01, "Te": 0.03}, "lowest_empty_state_shares": {"Si": 0.0, "O": 0.53, "Hf": 0.06, "Sn": 0.19, "Te": 0.22}, "threshold_shift_V": 0.616, "largest_force_left_eV_per_angstrom": 0.151, "dopants": {"Sn": {"effective_coordination_number": 4.38, "oxygen_bond_angstrom": 2.004, "share_of_its_oxygens_on_Si": 0.31, "share_of_its_oxygens_on_Hf": 0.5}, "Te": {"effective_coordination_number": 2.98, "oxygen_bond_angstrom": 1.884, "share_of_its_oxygens_on_Si": 0.08, "share_of_its_oxygens_on_Hf": 0.67}}, "Si_O_Si_bridges": 43, "oxygens_on_one_Si": 10, "O_O_bonds": 0}, "structure_from_the_learned_potentials": {"cell_angstrom": [10.5, 10.5, 30.0], "elements": "Si O Si O O O O O O Si O O O O Si Si O Si O Si O O O O Si O Si Si O O Si O O Si Si Si O O O Si O Si O O O Si Si Si Si O O O O O O O O O O O Si Si O O Si O O Si O O O O Hf O O O O O O O O O O O Hf Hf Hf O Hf O O O O O Hf Hf O O Hf O Hf O O O Hf O O O O Hf Hf O O Hf O O O O Hf Hf O O Hf Hf O O Hf O O Hf O O O Hf Hf O O O Hf O Hf O Hf O Sn O O O Sn O O O O Te O O Sn Te O O O O Te O Sn O O Te", "tags": "111010101100101011100001100001100000100110101101111001101110001000011100111121222112111212221112212122221211222122212111211211122111122112212222111111111111111111111111", "positions_angstrom": [[5.725, 8.498, 13.045], [10.36, 1.066, 10.414], [2.965, 9.07, 11.621], [9.895, 1.526, 6.328], [6.687, 3.802, 12.57], [2.95, 8.216, 5.605], [4.273, 8.872, 12.527], [3.954, 6.67, 9.03], [8.384, 1.738, 12.134], [9.897, 1.121, 11.974], [7.539, 0.433, 5.559], [5.524, 9.154, 5.53], [2.158, 7.674, 11.541], [8.316, 4.594, 7.971], [8.088, 9.507, 11.552], [4.426, 3.384, 8.853], [3.744, 0.031, 14.824], [7.22, 4.454, 9.152], [1.989, 2.45, 10.503], [0.412, 2.685, 6.87], [1.203, 8.597, 7.517], [1.874, 0.763, 8.495], [1.94, 2.366, 6.454], [7.176, 5.759, 10.116], [6.837, 7.128, 10.85], [10.326, 4.081, 6.305], [7.068, 9.426, 6.0], [8.041, 10.284, 8.6], [0.317, 2.795, 8.499], [10.034, 0.865, 18.563], [3.128, 3.008, 11.499], [9.375, 7.399, 7.551], [2.1, 6.208, 7.1], [9.219, 7.242, 5.933], [4.06, 9.236, 6.26], [2.875, 1.327, 7.305], [0.429, 2.008, 12.876], [3.12, 4.274, 8.525], [8.546, 5.795, 5.608], [7.94, 3.218, 11.681], [0.779, 5.724, 20.922], [1.636, 7.568, 6.327], [8.211, 7.943, 11.125], [5.764, 4.244, 8.5], [7.492, 3.202, 10.134], [4.935, 9.746, 15.551], [8.265, 1.59, 6.436], [4.412, 8.218, 9.241], [0.928, 6.975, 10.756], [4.404, 3.227, 10.487], [7.728, 10.282, 10.166], [0.289, 7.352, 5.4], [3.415, 0.221, 6.261], [0.151, 6.244, 11.943], [3.52, 9.254, 10.109], [9.588, 9.929, 8.264], [9.212, 4.155, 11.823], [6.146, 0.297, 15.883], [9.473, 10.036, 12.259], [7.849, 1.303, 8.015], [10.303, 8.498, 8.314], [2.657, 5.803, 8.574], [1.481, 5.908, 9.664], [7.112, 9.356, 7.632], [8.732, 4.411, 6.427], [4.313, 8.902, 7.811], [8.168, 8.371, 5.399], [1.007, 1.724, 9.494], [2.029, 10.167, 12.302], [0.103, 8.067, 9.853], [4.19, 2.051, 7.951], [7.878, 3.098, 5.934], [4.168, 9.653, 18.848], [2.528, 5.298, 18.983], [1.09, 2.911, 20.037], [7.791, 0.963, 20.836], [0.766, 4.194, 24.6], [5.604, 0.816, 18.604], [4.267, 4.194, 24.6], [0.766, 9.443, 24.601], [9.518, 1.785, 22.591], [4.329, 0.447, 20.945], [9.206, 3.611, 19.787], [7.767, 9.442, 24.6], [9.773, 7.354, 20.552], [4.457, 4.394, 19.06], [5.817, 7.108, 20.482], [4.268, 9.442, 24.6], [0.54, 4.614, 19.129], [6.018, 9.76, 22.781], [6.015, 1.787, 22.591], [9.518, 9.759, 22.78], [6.229, 8.668, 19.136], [8.25, 4.735, 17.175], [9.115, 6.082, 16.03], [2.516, 8.292, 24.171], [4.264, 7.002, 24.538], [7.705, 6.19, 20.85], [9.518, 3.043, 24.173], [9.82, 7.906, 15.379], [4.268, 5.627, 23.07], [7.769, 4.193, 24.601], [7.77, 7.001, 24.541], [4.268, 1.753, 24.547], [2.503, 7.028, 20.379], [2.517, 4.512, 22.782], [2.696, 7.943, 18.467], [4.75, 3.35, 17.418], [9.518, 4.507, 22.778], [6.018, 3.042, 24.174], [9.518, 8.292, 24.172], [4.019, 2.894, 20.27], [0.767, 7.001, 24.544], [4.269, 0.38, 23.075], [2.511, 7.038, 22.587], [4.296, 5.772, 20.923], [0.768, 1.752, 24.546], [7.928, 7.355, 17.23], [7.794, 4.92, 19.061], [2.302, 1.007, 13.895], [2.519, 1.79, 22.592], [5.623, 8.528, 14.66], [9.678, 1.736, 20.418], [2.517, 3.044, 24.175], [0.726, 0.582, 21.028], [2.707, 0.425, 18.808], [2.488, 1.506, 20.418], [6.018, 4.51, 22.782], [6.018, 7.036, 22.589], [5.903, 1.72, 20.41], [7.846, 5.574, 14.547], [3.169, 5.334, 16.13], [0.641, 5.799, 16.995], [7.768, 0.377, 23.073], [0.767, 5.629, 23.071], [0.282, 3.301, 17.343], [0.721, 10.318, 14.789], [7.767, 1.751, 24.543], [0.769, 0.38, 23.074], [0.972, 8.26, 20.543], [7.77, 5.627, 23.071], [9.52, 7.035, 22.589], [6.017, 8.292, 24.17], [2.518, 9.764, 22.783], [2.358, 7.003, 16.814], [2.393, 4.312, 12.209], [2.11, 7.904, 15.091], [8.82, 8.799, 19.553], [0.452, 4.375, 12.617], [5.886, 5.893, 18.866], [3.528, 2.026, 12.684], [0.137, 4.83, 14.576], [2.017, 2.456, 15.243], [9.724, 1.709, 16.941], [9.596, 6.079, 19.04], [4.138, 8.306, 20.462], [6.044, 1.985, 16.877], [6.273, 4.578, 14.248], [6.647, 3.024, 15.202], [4.446, 9.075, 16.941], [6.422, 3.506, 19.662], [5.871, 8.055, 9.928], [7.749, 9.031, 18.032], [6.136, 7.043, 12.357], [1.556, 4.198, 15.857], [6.846, 9.587, 12.587], [7.963, 2.05, 17.543], [0.577, 8.579, 14.133]]}, "structure_after_r2SCAN": {"cell_angstrom": [10.5, 10.5, 30.0], "elements": "Si O Si O O O O O O Si O O O O Si Si O Si O Si O O O O Si O Si Si O O Si O O Si Si Si O O O Si O Si O O O Si Si Si Si O O O O O O O O O O O Si Si O O Si O O Si O O O O Hf O O O O O O O O O O O Hf Hf Hf O Hf O O O O O Hf Hf O O Hf O Hf O O O Hf O O O O Hf Hf O O Hf O O O O Hf Hf O O Hf Hf O O Hf O O Hf O O O Hf Hf O O O Hf O Hf O Hf O Sn O O O Sn O O O O Te O O Sn Te O O O O Te O Sn O O Te", "tags": "111010101100101011100001100001100000100110101101111001101110001000011100111121222112111212221112212122221211222122212111211211122111122112212222111111111111111111111111", "positions_angstrom": [[5.777, 8.332, 12.977], [10.42, 1.001, 10.432], [3.006, 8.957, 11.625], [9.895, 1.526, 6.328], [6.964, 3.817, 12.596], [2.95, 8.216, 5.605], [4.31, 8.697, 12.51], [3.954, 6.67, 9.03], [8.46, 1.666, 12.155], [9.966, 1.021, 11.996], [7.539, 0.433, 5.559], [5.524, 9.154, 5.53], [2.162, 7.592, 11.526], [8.316, 4.594, 7.971], [8.112, 9.446, 11.528], [4.426, 3.384, 8.853], [3.881, -0.124, 14.799], [7.231, 4.398, 9.14], [1.973, 2.482, 10.518], [0.412, 2.685, 6.87], [1.203, 8.597, 7.517], [1.874, 0.763, 8.495], [1.94, 2.366, 6.454], [7.244, 5.693, 10.098], [6.885, 7.066, 10.788], [10.326, 4.081, 6.305], [7.068, 9.426, 6.0], [8.041, 10.284, 8.6], [0.317, 2.795, 8.499], [10.46, 0.588, 18.362], [3.169, 2.951, 11.494], [9.375, 7.399, 7.551], [2.1, 6.208, 7.1], [9.219, 7.242, 5.933], [4.06, 9.236, 6.26], [2.875, 1.327, 7.305], [0.521, 1.806, 12.952], [3.12, 4.274, 8.525], [8.546, 5.795, 5.608], [8.091, 3.134, 11.615], [1.196, 5.239, 20.897], [1.636, 7.568, 6.327], [8.248, 7.9, 11.056], [5.764, 4.244, 8.5], [7.506, 3.141, 10.119], [5.027, 9.487, 15.463], [8.265, 1.59, 6.436], [4.442, 8.201, 9.226], [0.908, 6.942, 10.74], [4.427, 3.195, 10.481], [7.735, 10.263, 10.172], [0.289, 7.352, 5.4], [3.415, 0.221, 6.261], [0.135, 6.208, 11.945], [3.554, 9.214, 10.128], [9.588, 9.929, 8.264], [9.488, 3.908, 11.551], [6.303, -0.084, 15.858], [9.496, 9.946, 12.254], [7.849, 1.303, 8.015], [10.303, 8.498, 8.314], [2.657, 5.803, 8.574], [1.467, 5.874, 9.659], [7.112, 9.356, 7.632], [8.732, 4.411, 6.427], [4.313, 8.902, 7.811], [8.168, 8.371, 5.399], [1.011, 1.726, 9.495], [2.088, 10.042, 12.351], [0.115, 8.06, 9.852], [4.19, 2.051, 7.951], [7.878, 3.098, 5.934], [4.538, 9.178, 18.847], [2.935, 4.765, 18.959], [1.479, 2.41, 20.059], [8.207, 0.466, 20.743], [1.19, 3.67, 24.529], [5.986, 0.376, 18.52], [4.692, 3.67, 24.529], [1.191, 8.919, 24.529], [9.943, 1.261, 22.52], [4.749, -0.068, 20.854], [9.601, 3.114, 19.729], [8.192, 8.918, 24.528], [10.168, 6.866, 20.477], [4.862, 3.931, 19.027], [6.233, 6.632, 20.407], [4.693, 8.919, 24.529], [0.979, 4.099, 19.16], [6.442, 9.236, 22.709], [6.44, 1.263, 22.52], [9.943, 9.236, 22.708], [6.585, 8.236, 19.03], [8.666, 4.366, 17.08], [9.542, 5.807, 16.024], [2.941, 7.768, 24.1], [4.688, 6.479, 24.467], [8.127, 5.712, 20.765], [9.943, 2.519, 24.102], [10.002, 7.757, 15.465], [4.692, 5.104, 22.999], [8.194, 3.67, 24.53], [8.194, 6.477, 24.47], [4.693, 1.229, 24.476], [2.915, 6.526, 20.309], [2.941, 3.988, 22.711], [3.176, 7.458, 18.466], [5.08, 2.959, 17.331], [9.943, 3.983, 22.707], [6.442, 2.519, 24.103], [9.943, 7.768, 24.1], [4.443, 2.398, 20.219], [1.192, 6.477, 24.473], [4.693, -0.143, 23.004], [2.936, 6.514, 22.516], [4.734, 5.281, 20.86], [1.193, 1.228, 24.475], [8.304, 6.932, 17.329], [8.216, 4.451, 18.975], [2.412, 0.893, 13.889], [2.944, 1.266, 22.521], [5.684, 8.264, 14.585], [10.092, 1.223, 20.318], [2.942, 2.521, 24.104], [1.134, 0.064, 20.944], [3.088, -0.056, 18.766], [2.902, 1.02, 20.375], [6.443, 3.986, 22.711], [6.443, 6.512, 22.517], [6.318, 1.243, 20.322], [8.194, 5.344, 14.572], [3.616, 5.273, 15.923], [1.121, 5.74, 16.821], [8.193, -0.146, 23.002], [1.191, 5.106, 23.0], [0.662, 3.113, 17.299], [0.873, 10.17, 14.908], [8.192, 1.227, 24.471], [1.193, -0.144, 23.003], [1.375, 7.746, 20.454], [8.194, 5.103, 23.0], [9.945, 6.512, 22.518], [6.442, 7.769, 24.099], [2.943, 9.24, 22.712], [2.887, 6.993, 16.592], [2.495, 4.253, 12.267], [2.274, 7.766, 14.899], [9.182, 8.366, 19.563], [0.556, 4.355, 12.564], [6.297, 5.424, 18.805], [3.573, 1.912, 12.631], [0.404, 4.676, 14.55], [2.27, 2.361, 15.237], [10.105, 1.529, 16.802], [10.051, 5.584, 18.974], [4.55, 7.815, 20.453], [6.399, 1.62, 16.797], [6.612, 4.362, 14.362], [7.023, 2.724, 15.155], [4.468, 8.67, 16.784], [6.826, 3.028, 19.567], [5.91, 8.004, 9.887], [8.155, 8.637, 18.023], [6.208, 6.911, 12.284], [1.962, 4.161, 15.778], [6.862, 9.475, 12.563], [8.319, 1.65, 17.438], [0.662, 8.477, 14.156]]}, "run_times": ["melt and quench of 2 cells with the learned potential PET-MAD, 64 runs (168 atoms): 2,907 to 5,144 s each on 4 vCPUs (AMD EPYC).", "r²SCAN relaxation, 128 runs (168 atoms): 144 to 926 s each on 16 vCPUs (AMD EPYC, Intel Xeon).", "HSE06 single point, 4 runs (168 atoms): 432 to 620 s each on 16 vCPUs (AMD EPYC)."]}